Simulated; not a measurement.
{"formula": "SrAg2SnF8", "space_group": "P2/m", "property": "band gap", "method": {"name": "HSE06, without phonons or spin–orbit coupling, but for the values that name the coupling", "program": "dft", "known_error": "In our tests on 80 compounds of Cu or Ag, HSE06 missed the measured gap by 0.35 eV on average, and was usually too narrow."}, "notes": ["The change that spin–orbit coupling makes to the gap is from HSE06 made self-consistent with it."], "structure": {"cell": {"a": 4.256, "b": 7.567, "c": 5.656, "beta": 96.45}, "sites": [["Ag", "2i", 0, 0.2464, 0], ["Sr", "1g", 0.5, 0, 0.5], ["Sn", "1h", 0.5, 0.5, 0.5], ["F", "2m", -0.0111, 0, 0.2589], ["F", "2n", 0.0966, 0.5, 0.2908], ["F", "4o", 0.4068, 0.2976, 0.7081]], "relaxed_in": "r²SCAN", "starting_structure": "a calculated one from the Alexandria database"}, "values": {"band_gap_eV": 3.28, "gap_type": "direct", "valence_top_at": "Γ", "conduction_bottom_at": "Γ", "least_direct_gap_eV": 3.28, "band_gap_with_spin_orbit_eV": 3.23, "least_direct_gap_with_spin_orbit_eV": 3.23}, "ground_state": {"method": "r²SCAN", "program": "dft", "energy_above_hull_meV_per_atom": 55, "band_gap_eV": 1.81, "band_gap_with_spin_orbit_eV": 1.76, "magnetic_order": "none"}, "run_times": {"this_property": ["HSE06 single point with band energies (12 atoms, 48 k-points, bands at 4 k-points): 20 s on 16 vCPUs (AMD EPYC).", "HSE06 single point (12 atoms, 24 k-points): 9 s on 16 vCPUs (AMD EPYC).", "HSE06+SOC single point (12 atoms, 24 k-points): 38 s on 16 vCPUs (AMD EPYC).", "Together these used 18 vCPU-minutes."]}}